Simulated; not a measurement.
{"formula": "LaNi2Zn4", "space_group": "P4_2/mnm", "property": "electric field gradients and quadrupole couplings", "method": {"name": "r²SCAN", "program": "our DFT code", "known_error": "In our tests on 74 crystals, 83 quadrupole couplings of various elements lay typically 10% from the measured ones, and within 25% four times in five, though small ones can be far off."}, "notes": ["The gradients are for atoms at rest. Vzz is the tensor's principal value of largest size. A coupling is the size of eQVzz/h, for the isotope's tabulated quadrupole moment Q (Stone, IAEA, INDC(NDS)-0833, 2021).", "The gradient at Ni is less sure than the known error says. In our repeats of gradients over 0.3 × 10²¹ V/m² that passed our other checks, our DFT code's and VASP's sizes differed by over a quarter at 17 of 48 sites of Ni and 12 of 44 of Ir, against 4% of all others."], "caution": "Some of these results are doubtful; see the notes after them.", "structure": {"cell": {"a": 7.333, "c": 4.088}, "sites": [["La", "2a", 0, 0, 0], ["Ni", "4f", 0.2673, 0.2673, 0], ["Zn", "8i", 0.1536, 0.5882, 0]], "relaxed_in": "r²SCAN", "starting_structure": "a calculated one from the Alexandria database"}, "values": {"sites": {"La": {"Vzz_1e21_V_per_m2": -10.7, "asymmetry": 0.77, "Vzz_axis": "at right angles to c", "isotope": "139La", "quadrupole_coupling_size_MHz": 53.1, "highest_NQR_line_MHz": 10.7}, "Ni": {"Vzz_1e21_V_per_m2": 6.73, "asymmetry": 0.0, "isotope": "61Ni", "quadrupole_coupling_size_MHz": 26.4, "highest_NQR_line_MHz": 13.2}, "Zn": {"Vzz_1e21_V_per_m2": 4.69, "asymmetry": 0.19, "isotope": "67Zn", "quadrupole_coupling_size_MHz": 13.8, "highest_NQR_line_MHz": 4.12}}}, "ground_state": {"method": "r²SCAN", "program": "our DFT code", "energy_above_hull_meV_per_atom": 8, "magnetic_order": "none"}, "notes_on_the_results": {"notes": ["At Ni and Zn, a coarser mesh of k-points may change the gradient by up to a quarter, or by 0.04 × 10²¹ V/m² where it is small."]}, "run_times": {"this_property": ["Our DFT code, r²SCAN single point with electric field gradients (14 atoms, 792 k-points): 20 s on 16 vCPUs (AMD EPYC).", "Our DFT code, r²SCAN single point with electric field gradients (14 atoms, 384 k-points): 30 s on 4 vCPUs (AMD EPYC).", "Together these used 7.3 vCPU-minutes."]}}